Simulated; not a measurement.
{"material": "C2/m TaSb₂(001) on Pbcn W₂C(111)", "family": "joints between two conductors", "design": {"substrate": "W2C", "film": "TaSb2", "fit": 1}, "method": "One abrupt interface between two stoichiometric slabs in vacuum, at 0 K, with the film strained to the substrate. Indices are on the axes of each space group's standard setting. Each crystal was relaxed beforehand in r²SCAN+rVV10 in VASP. The learned potential PET-MAD ranked its faces and endings, and with D3 chose the arrangement, and but for magnetic metals and some other magnets set the film's thinning and inner displacements and each slab's far face, which DFT holds as they are. r²SCAN+rVV10 in our DFT code (PAW, 480 eV, dipole correction) relaxed up to 6 Å on each side of the interface, and the same atoms of each slab alone, for up to three pairs of endings. The values are those of the pair with the highest work of separation less the cost of its two cuts, which is the potential's less what the bare slabs gain in DFT.", "check_against_measurements": {"summary": "The works were compared with published values for 30 pairs. The 6 pairs of solid elements, whose values rest on estimated surface energies, were 0.27 J/m² off (root mean square), but the 24 of a metal on a carbide, nitride or boride, mostly measured as liquid drops and then raised by 28% (the median by which the solid metals' calculated surface energies exceed their liquids' measured surface tensions), were 1.3 J/m² too high on average, and their differences hardly beat predicting none (1.15 against 1.26 J/m²). The work functions of 41 faces, nearly all of elements, were 0.31 eV off, and 0.11 eV too low on average. Works between other compounds, and the distance, are unchecked. About a fifth of the library was added after this comparison: most of its magnets, ordered alloys and semimetals, every crystal of over 24 atoms, and those with Pr, Nd or a noble gas.", "properties": {"work of separation": {"bar": "missed, with an error in a change of 1.18 J/m², against a bar of 0.45 and 1.44 for predicting no change", "least_change_taken_as_resolved": "1.45 J/m²"}, "contact potential": {"bar": "missed, with an error in a change of 0.41 eV, against a bar of 0.30 and 0.82 for predicting no change", "least_change_taken_as_resolved": "0.45 eV"}}}, "warnings": ["Nothing tests how far the two crystals would react in time, or whether this interface could be grown. Other faces, endings or oxygen contents can give very different values."], "caution": "Some of these results are doubtful; see the notes after them.", "substrate": {"formula": "W2C", "space_group": "Pbcn", "lattice_lengths_A": [4.705, 6.063, 5.194], "face": "(111)", "cells_in_the_ending": 1, "outer_planes_before_relaxing": "W₂, W₂ at 0.9 Å, WC₂ at 1.3 Å, WC₂ at 1.9 Å", "on_the_relaxed_bare_face": "each element's outermost atom lies at a depth of 0.0 Å for W and 0.8 Å for C", "bare_work_function_eV": 4.44}, "film": {"formula": "TaSb2", "space_group": "C2/m", "lattice_lengths_A": [10.245, 3.672, 8.328], "face": "(001)", "cells_in_the_ending": 1, "outer_planes_before_relaxing": "Ta, Sb at 0.6 Å, Sb at 2.2 Å, Ta at 2.7 Å", "on_the_relaxed_bare_face": "each element's outermost atom lies at a depth of 0.0 Å for Sb and 0.1 Å for Ta", "note": "The lattice lengths are the unstrained crystal's, and the bare levels the strained film's.", "bare_work_function_eV": 3.8}, "fit": "5 cells of TaSb₂(001) on 2 of W₂C(111), with [1-30] along [1-10], in 98.0 Å² and 156 atoms; the film is strained by +3.2% and +1.0% in the plane and −1.4% along its normal", "values": {"work_of_separation_J_per_m2": 3.92, "shortest_distance_across_A": 2.13, "contact_potential_eV": -0.64}, "standard_errors": {}, "definitions": {"work_of_separation_J_per_m2": "The energy to part the interface into two relaxed slabs, with the film still strained.", "shortest_distance_across_A": "The shortest distance between an atom of the substrate and one of the film.", "contact_potential_eV": "The film's work function less the substrate's, on the bare faces that join."}, "search": ["the learned potential PET-MAD, with D3's dispersion, relaxed 126 placings of 9 pairs of endings, and has a work of separation of 4.09 J/m² for this one", "W₂C ends, before relaxing and in one cell of its face, in W₂, W₂ at 0.9 Å, WC₂ at 1.3 Å, WC₂ at 1.9 Å", "TaSb₂ ends, before relaxing and in one cell of its face, in Ta, Sb at 0.6 Å, Sb at 2.2 Å, Ta at 2.7 Å"], "other_endings": ["in the same DFT with W₂C ending in W₂, WC₂ at 0.5 Å, WC₂ at 1.2 Å, W₂ at 1.6 Å, which ranks 0.38 J/m² behind: contact potential −0.53 eV and work of separation 3.52 J/m², with a bare work function of 4.33 eV for W₂C and Ta–C nearest across (its joined cell's furthest atom, of Ta, moved 2.17 Å; less sure, for a rearranged joined cell)", "in the same DFT with W₂C ending in W, W₂ at 0.7 Å, WC₂ at 1.1 Å, WC₂ at 1.7 Å (the cut goes through a plane of W₂, and leaves it partly filled, with W), which ranks 0.42 J/m² behind: contact potential −0.47 eV and work of separation 3.50 J/m², with a bare work function of 4.27 eV for W₂C and Ta–C nearest across (its joined cell's furthest atom, of Ta, moved 0.97 Å)"], "bonding": "shortest distance across 2.13 Å (Ta–C, the film's atom first); contacts within 1.17 times their covalent radii and 0.7 Å of both atoms' shortest: Ta–C 3.1 per nm² at 2.13–2.17 Å, Sb–W 12.2 per nm² at 2.68–3.37 Å, Ta–W 9.2 per nm² at 2.68–3.13 Å", "structure": {"cell_A": [[-3.158, 6.994, 0.0], [-10.858, -6.994, 0.0], [0.0, 0.0, 38.4]], "symbols": "W W C C W W C C W W W W W W C C W W C C W W W W W W C C W W C C W W W W W W C C W W C C W W W W W W C C W W C C W W W W W W C C W W C C W W W W W W C C W W C C W W W W W W C C W W C C W W W W Sb Sb Ta Sb Sb Ta Sb Sb Ta Sb Sb Ta Sb Sb Ta Sb Sb Ta Sb Sb Ta Sb Sb Ta Sb Sb Ta Sb Sb Ta Sb Sb Ta Sb Sb Ta Sb Sb Ta Sb Sb Ta Sb Sb Ta Sb Sb Ta Sb Sb Ta Sb Sb Ta Sb Sb Ta Sb Sb Ta", "substrate_atoms": 96, "positions_from_the_learned_potential_A": [[-5.26, 3.14, 6.85], [-3.0, 1.18, 7.05], [-6.58, 4.69, 6.92], [-5.06, 1.04, 6.78], [-7.06, 0.94, 7.43], [-4.82, -0.95, 7.58], [-1.52, 2.45, 7.6], [-3.06, 5.86, 7.58], [-1.97, -1.15, 7.94], [-2.98, 3.86, 8.17], [-7.14, 3.54, 8.68], [-4.85, 1.66, 8.99], [-1.97, 1.38, 9.55], [-2.92, 6.45, 9.78], [-3.41, 2.84, 9.98], [-1.85, -0.7, 9.98], [-3.94, -0.83, 10.18], [-4.83, 4.26, 10.55], [-5.35, 0.64, 10.78], [-6.92, 4.14, 10.74], [-2.0, 4.03, 10.98], [-6.81, 2.1, 11.23], [-3.89, 1.78, 11.77], [-1.73, -0.08, 12.01], [-5.83, -0.39, 12.54], [-3.62, -2.31, 12.79], [-7.28, 1.07, 13.0], [-5.7, -2.45, 13.02], [-3.96, 4.43, 13.2], [-1.69, 2.52, 13.53], [-2.22, -1.12, 13.78], [-3.79, 2.4, 13.77], [-5.88, 2.27, 14.01], [-3.67, 0.34, 14.24], [-0.76, 0.01, 14.79], [-5.57, -1.85, 15.04], [-5.82, 4.84, 15.59], [-3.64, 2.91, 15.79], [-4.13, -0.69, 16.03], [-5.73, 2.79, 16.11], [-7.83, 2.59, 16.28], [-5.63, 0.73, 16.45], [-2.24, 4.09, 16.8], [-0.69, 0.61, 16.81], [-2.77, 0.61, 16.95], [-3.66, 5.55, 17.2], [-4.45, -1.75, 17.8], [-5.59, 3.53, 18.08], [-9.11, -3.85, 6.85], [-10.0, 1.18, 7.05], [-10.43, -2.3, 6.92], [-12.07, 1.04, 6.78], [-10.91, -6.05, 7.43], [-11.83, -0.95, 7.58], [-8.53, 2.45, 7.6], [-6.91, -1.14, 7.58], [-8.98, -1.15, 7.94], [-6.83, -3.13, 8.17], [-10.99, -3.45, 8.68], [-8.7, -5.33, 8.99], [-8.97, 1.38, 9.55], [-6.77, -0.54, 9.78], [-7.26, -4.15, 9.98], [-8.86, -0.7, 9.98], [-10.95, -0.83, 10.18], [-8.68, -2.73, 10.55], [-12.35, 0.64, 10.78], [-10.77, -2.86, 10.74], [-5.85, -2.97, 10.98], [-10.66, -4.9, 11.23], [-10.9, 1.78, 11.77], [-8.74, -0.08, 12.01], [-12.83, -0.39, 12.54], [-10.61, -2.32, 12.79], [-11.13, -5.94, 13.0], [-12.71, -2.44, 13.01], [-7.79, -2.58, 13.22], [-8.7, 2.52, 13.6], [-9.22, -1.12, 13.78], [-7.62, -4.6, 13.83], [-9.7, -4.76, 13.99], [-10.65, 0.35, 14.27], [-7.76, 0.03, 14.75], [-12.62, -1.81, 15.0], [-9.6, -2.16, 15.58], [-7.43, -4.08, 15.9], [-11.08, -0.66, 16.02], [-9.55, -4.24, 16.0], [-11.67, -4.36, 16.2], [-12.61, 0.7, 16.59], [-5.98, -2.85, 16.85], [-7.64, 0.61, 16.86], [-9.66, 0.46, 17.17], [-7.52, -1.44, 17.15], [-11.49, -1.89, 17.6], [-9.38, -3.86, 18.01], [-11.2, -2.0, 31.62], [-10.31, -4.73, 31.04], [-11.67, -3.14, 29.01], [-1.94, 1.06, 28.51], [-10.22, -4.49, 26.89], [-11.07, -1.7, 26.35], [-1.86, 1.25, 24.38], [-11.67, -3.13, 23.9], [-9.57, -2.96, 22.04], [-10.8, -5.91, 21.63], [-11.5, -3.09, 20.04], [-0.69, 1.26, 18.83], [-7.76, -3.4, 31.62], [-10.03, 0.86, 31.04], [-8.23, -4.53, 29.01], [-12.53, -0.34, 28.51], [-9.94, 1.11, 26.89], [-7.64, -3.1, 26.35], [-12.44, -0.15, 24.38], [-8.24, -4.53, 23.9], [-9.28, 2.67, 21.95], [-10.41, -0.2, 21.6], [-8.28, -4.67, 20.29], [-12.36, -0.14, 19.41], [-4.05, 0.8, 31.62], [-3.16, -1.93, 31.04], [-4.52, -0.34, 29.01], [-5.66, -3.14, 28.51], [-3.07, -1.69, 26.89], [-3.93, 1.09, 26.35], [-5.57, -2.95, 24.38], [-4.52, -0.33, 23.9], [-2.49, -0.16, 21.91], [-6.92, 4.13, 20.79], [-4.73, 0.73, 19.15], [-6.27, -3.49, 18.85], [-7.49, 2.2, 31.62], [-6.6, -0.53, 31.04], [-7.96, 1.06, 29.01], [-9.09, -1.74, 28.51], [-6.51, -0.29, 26.89], [-7.36, 2.49, 26.35], [-9.0, -1.55, 24.38], [-7.96, 1.07, 23.9], [-5.96, 1.25, 21.8], [-6.98, -1.61, 21.2], [-8.16, 1.14, 19.82], [-9.22, -1.46, 19.29], [-3.77, 6.4, 31.62], [-2.89, 3.66, 31.04], [-4.25, 5.26, 29.01], [-5.38, 2.46, 28.51], [-2.8, 3.91, 26.89], [-0.49, -0.31, 26.35], [-5.29, 2.65, 24.38], [-4.25, 5.27, 23.9], [-13.03, -1.63, 21.98], [-3.38, 2.53, 21.48], [-4.2, 5.51, 19.87], [-2.87, 2.99, 18.56]], "relaxed_positions_A": [[-5.26, 3.14, 6.85], [-3.0, 1.18, 7.05], [-6.58, 4.69, 6.92], [-5.06, 1.04, 6.78], [-7.06, 0.94, 7.43], [-4.82, -0.95, 7.58], [-1.52, 2.45, 7.6], [-3.06, 5.86, 7.58], [-1.97, -1.15, 7.94], [-2.98, 3.86, 8.17], [-7.14, 3.54, 8.68], [-4.85, 1.66, 8.99], [-1.97, 1.38, 9.55], [-2.92, 6.45, 9.78], [-3.41, 2.84, 9.98], [-1.85, -0.7, 9.98], [-3.94, -0.83, 10.18], [-4.83, 4.26, 10.55], [-5.35, 0.64, 10.78], [-6.92, 4.14, 10.74], [-2.0, 4.03, 10.98], [-6.81, 2.1, 11.23], [-3.89, 1.78, 11.77], [-1.73, -0.08, 12.01], [-5.82, -0.38, 12.54], [-3.63, -2.32, 12.78], [-7.29, 1.06, 13.0], [-5.71, -2.44, 13.01], [-3.96, 4.43, 13.19], [-1.69, 2.53, 13.55], [-2.22, -1.11, 13.77], [-3.79, 2.41, 13.78], [-5.89, 2.27, 14.03], [-3.67, 0.35, 14.25], [-0.77, 0.01, 14.8], [-5.57, -1.83, 15.05], [-5.84, 4.85, 15.55], [-3.65, 2.91, 15.8], [-4.13, -0.67, 16.04], [-5.74, 2.82, 16.14], [-7.84, 2.63, 16.26], [-5.64, 0.77, 16.45], [-2.23, 4.11, 16.82], [-0.69, 0.63, 16.84], [-2.78, 0.66, 16.94], [-3.69, 5.54, 17.19], [-4.46, -1.72, 17.8], [-5.54, 3.64, 18.09], [-9.11, -3.85, 6.85], [-10.0, 1.18, 7.05], [-10.43, -2.3, 6.92], [-12.07, 1.04, 6.78], [-10.91, -6.05, 7.43], [-11.83, -0.95, 7.58], [-8.53, 2.45, 7.6], [-6.91, -1.14, 7.58], [-8.98, -1.15, 7.94], [-6.83, -3.13, 8.17], [-10.99, -3.45, 8.68], [-8.7, -5.33, 8.99], [-8.97, 1.38, 9.55], [-6.77, -0.54, 9.78], [-7.26, -4.15, 9.98], [-8.86, -0.7, 9.98], [-10.95, -0.83, 10.18], [-8.68, -2.73, 10.55], [-12.35, 0.64, 10.78], [-10.77, -2.86, 10.74], [-5.85, -2.97, 10.98], [-10.66, -4.9, 11.23], [-10.9, 1.78, 11.77], [-8.74, -0.08, 12.01], [-12.83, -0.38, 12.55], [-10.63, -2.32, 12.78], [-11.14, -5.94, 13.0], [-12.72, -2.44, 13.01], [-7.79, -2.57, 13.2], [-8.7, 2.53, 13.58], [-9.22, -1.1, 13.77], [-7.62, -4.58, 13.82], [-9.71, -4.78, 14.01], [-10.66, 0.34, 14.3], [-7.76, 0.05, 14.77], [-12.61, -1.81, 15.02], [-9.6, -2.14, 15.56], [-7.44, -4.06, 15.88], [-11.1, -0.69, 16.04], [-9.56, -4.21, 16.01], [-11.66, -4.34, 16.21], [-12.61, 0.73, 16.55], [-6.01, -2.81, 16.87], [-7.65, 0.66, 16.89], [-9.68, 0.51, 17.1], [-7.57, -1.43, 17.18], [-11.46, -1.89, 17.62], [-9.4, -3.82, 18.02], [-11.14, -1.97, 31.7], [-10.26, -4.71, 31.11], [-11.61, -3.11, 29.08], [-1.89, 1.09, 28.58], [-10.16, -4.46, 26.97], [-11.02, -1.68, 26.42], [-1.8, 1.28, 24.45], [-11.61, -3.1, 23.97], [-9.54, -2.94, 22.11], [-10.74, -5.85, 21.64], [-11.49, -3.03, 20.09], [-0.66, 1.3, 18.86], [-7.71, -3.37, 31.7], [-9.98, 0.89, 31.11], [-8.18, -4.51, 29.08], [-12.47, -0.31, 28.58], [-9.89, 1.14, 26.97], [-7.58, -3.08, 26.42], [-12.38, -0.12, 24.45], [-8.18, -4.5, 23.97], [-9.25, 2.64, 22.02], [-10.39, -0.2, 21.64], [-8.24, -4.6, 20.31], [-12.29, -0.1, 19.44], [-4.0, 0.83, 31.7], [-3.11, -1.91, 31.11], [-4.47, -0.31, 29.08], [-5.6, -3.11, 28.58], [-3.02, -1.66, 26.97], [-3.87, 1.12, 26.42], [-5.51, -2.92, 24.45], [-4.47, -0.3, 23.97], [-2.39, -0.15, 22.0], [-6.84, 4.06, 20.84], [-4.7, 0.74, 19.17], [-6.17, -3.51, 18.88], [-7.43, 2.22, 31.7], [-6.54, -0.51, 31.11], [-7.9, 1.09, 29.08], [-9.04, -1.71, 28.58], [-6.45, -0.26, 26.97], [-7.31, 2.52, 26.42], [-8.95, -1.52, 24.45], [-7.9, 1.09, 23.97], [-5.93, 1.29, 21.85], [-6.92, -1.69, 21.31], [-8.11, 1.11, 19.86], [-9.1, -1.53, 19.4], [-3.72, 6.42, 31.7], [-2.83, 3.69, 31.11], [-4.19, 5.28, 29.08], [-5.32, 2.48, 28.58], [-2.74, 3.93, 26.97], [-0.44, -0.28, 26.42], [-5.23, 2.67, 24.45], [-4.19, 5.29, 23.97], [-12.99, -1.58, 22.04], [-3.3, 2.52, 21.51], [-4.12, 5.57, 19.91], [-2.86, 3.0, 18.57]], "largest_force_eV_per_A": 0.028}, "notes_on_the_results": {"warnings": ["TaSb₂ has few states at its Fermi level, which its faces, strain or doping can therefore move, and it's calculated without spin–orbit coupling.", "The joined cell has rearranged, moving an atom of Ta in TaSb₂ by 2.5 Å, and another search could end elsewhere."]}, "run_times": ["structure search with the learned potential PET-MAD and D3 (156 atoms): 463 s on 16 vCPUs (Intel Xeon).", "r²SCAN+rVV10 relaxation of a slab in our DFT code, 7 runs (60 to 156 atoms): 38 to 765 s each on 16 vCPUs (AMD EPYC, Intel Xeon).", "r²SCAN+rVV10 single point of a slab in our DFT code, 3 runs (156 atoms): 367 to 500 s each on 60 vCPUs (AMD EPYC).", "r²SCAN+rVV10 single point of a slab in our DFT code, 4 runs (60 to 96 atoms): 52 to 395 s each on 16 vCPUs (AMD EPYC, Intel Xeon)."]}